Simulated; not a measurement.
{"series": "Ions by the loss of X from Rh(C2H4)X, in the gas", "what_changes": "the ligand X", "about": "These values are gathered from the members' own records, and the series may have further members that aren't given here. A pair of members is compared in the methods that have both. The methods disagree on it if two put it in opposite orders, each by more than any stated margin, and it's otherwise too close to tell if one is within that margin. Signs are counted likewise. A percentage is null where the mean size is within the margin. Agreement between methods doesn't show that they're right.", "quantities": [{"quantity": "the threshold at 0 K of dissociative attachment, with the electron on what is lost, in eV", "methods_and_checks": ["A threshold is the least energy that an electron has to bring for the parts at rest, with no barrier or resonance calculated, and a negative one means that the step gives out energy. Single points in PySCF, in a triple-zeta basis with diffuse functions (quadruple zeta for CCSD(T)), on ωB97X-D3(BJ) structures, with a shared spin–orbit shift and, unless the value is vertical, zero-point energy. A member may never have been made. Each ion has the lowest form that any start reached. Other isomers weren't searched for, and may lie lower. Thresholds of attachment aren't checked against measurements."], "members": [{"member": "e⁻ + RhCp(C2H4) → Rh(C2H4) + Cp⁻ (X = Cp)", "note": "ωB97M-V is 0.38 eV from CCSD(T) for this value, so the main value is unsure.", "ωB97M-V": 1.34, "PBE0-D3(BJ)": 1.4, "r²SCAN-D4": 1.58, "B2GP-PLYP-D3(BJ)": 1.66, "CCSD(T)": 1.72}, {"member": "e⁻ + Rh(MeCp)(C2H4) → Rh(C2H4) + MeCp⁻ (X = MeCp, methylcyclopentadienyl)", "ωB97M-V": 1.53, "PBE0-D3(BJ)": 1.59, "r²SCAN-D4": 1.77, "B2GP-PLYP-D3(BJ)": 1.89}, {"member": "e⁻ + Rh(EtCp)(C2H4) → Rh(C2H4) + EtCp⁻ (X = EtCp, ethylcyclopentadienyl)", "ωB97M-V": 1.49, "PBE0-D3(BJ)": 1.55, "r²SCAN-D4": 1.72, "B2GP-PLYP-D3(BJ)": 1.85}, {"member": "e⁻ + Rh(C5Me5)(C2H4) → Rh(C2H4) + C5Me5⁻ (X = C5Me5, pentamethylcyclopentadienyl)", "ωB97M-V": 1.88, "PBE0-D3(BJ)": 1.93, "r²SCAN-D4": 2.12, "B2GP-PLYP-D3(BJ)": 2.36}, {"member": "e⁻ + Rh(acac)(C2H4) → Rh(C2H4) + acac⁻ (X = acac, acetylacetonato)", "ωB97M-V": 0.66, "PBE0-D3(BJ)": 0.68, "r²SCAN-D4": 0.92, "B2GP-PLYP-D3(BJ)": 0.73}, {"member": "e⁻ + Rh(hfac)(C2H4) → Rh(C2H4) + hfac⁻ (X = hfac, hexafluoroacetylacetonato)", "ωB97M-V": -0.31, "PBE0-D3(BJ)": -0.28, "r²SCAN-D4": -0.05, "B2GP-PLYP-D3(BJ)": -0.25}, {"member": "e⁻ + Rh(Me-amd)(C2H4) → Rh(C2H4) + Me-amd⁻ (X = Me-amd, N,N'-dimethylacetamidinato)", "ωB97M-V": 1.36, "PBE0-D3(BJ)": 1.45, "r²SCAN-D4": 1.6, "B2GP-PLYP-D3(BJ)": 1.58}, {"member": "e⁻ + Rh(iPr-amd)(C2H4) → Rh(C2H4) + iPr-amd⁻ (X = iPr-amd, N,N'-diisopropylacetamidinato)", "ωB97M-V": 1.24, "PBE0-D3(BJ)": 1.33, "r²SCAN-D4": 1.46, "B2GP-PLYP-D3(BJ)": 1.47}], "agreement": {"margin": 0.05, "all methods": {"on_each_member's_sign": {"agree": 7, "disagree": 0, "too_close_to_tell": 1}, "on_each_pair's_order": {"agree": 26, "disagree": 0, "too_close_to_tell": 2}}, "PBE0-D3(BJ) against ωB97M-V": {"on_each_member's_sign": {"agree": 8, "disagree": 0}, "on_each_pair's_order": {"agree": 26, "disagree": 0, "too_close_to_tell": 2}, "mean_difference": 0.0575, "mean_absolute_difference_as_percent_of_the_mean_size": 4.7, "mean_absolute_difference_in_changes_between_members_as_percent_of_their_mean_size": 4.0}, "r²SCAN-D4 against ωB97M-V": {"on_each_member's_sign": {"agree": 7, "disagree": 0, "too_close_to_tell": 1}, "on_each_pair's_order": {"agree": 26, "disagree": 0, "too_close_to_tell": 2}, "mean_difference": 0.241, "mean_absolute_difference_as_percent_of_the_mean_size": 19.7, "mean_absolute_difference_in_changes_between_members_as_percent_of_their_mean_size": 2.1}, "B2GP-PLYP-D3(BJ) against ωB97M-V": {"on_each_member's_sign": {"agree": 8, "disagree": 0}, "on_each_pair's_order": {"agree": 26, "disagree": 0, "too_close_to_tell": 2}, "mean_difference": 0.262, "mean_absolute_difference_as_percent_of_the_mean_size": 21.4, "mean_absolute_difference_in_changes_between_members_as_percent_of_their_mean_size": 24.0}}}, {"quantity": "the threshold at 0 K of dissociative ionisation, in eV", "methods_and_checks": ["A threshold is the least energy that an electron has to bring for the parts at rest, with no barrier or resonance calculated, and a negative one means that the step gives out energy. Single points in PySCF, in a triple-zeta basis with diffuse functions (quadruple zeta for CCSD(T)), on ωB97X-D3(BJ) structures, with a shared spin–orbit shift and, unless the value is vertical, zero-point energy. A member may never have been made. Each ion has the lowest form that any start reached. Other isomers weren't searched for, and may lie lower. The check that follows covers only the members that are marked as within it. On 16 measured thresholds of dissociative ionisation (of halomethanes, three hydrides and three carbonyls), ωB97M-V is off by a mean of 0.25 eV (2.1%), which passes the limit of 3% that was set beforehand, as do its trends."], "members": [{"member": "e⁻ + RhCp(C2H4) → Rh(C2H4)⁺ + Cp + 2 e⁻ (X = Cp)", "note": "ωB97M-V is 0.57 eV from CCSD(T) for this value, so the main value is unsure. CCSD(T) is unsure, since its triples move it by 0.85 eV for this value.", "ωB97M-V": 10.15, "PBE0-D3(BJ)": 10.23, "r²SCAN-D4": 10.44, "B2GP-PLYP-D3(BJ)": 10.69, "CCSD(T)": 10.72}, {"member": "e⁻ + Rh(MeCp)(C2H4) → Rh(C2H4)⁺ + MeCp + 2 e⁻ (X = MeCp, methylcyclopentadienyl)", "ωB97M-V": 10.16, "PBE0-D3(BJ)": 10.24, "r²SCAN-D4": 10.44, "B2GP-PLYP-D3(BJ)": 10.74}, {"member": "e⁻ + Rh(EtCp)(C2H4) → Rh(C2H4)⁺ + EtCp + 2 e⁻ (X = EtCp, ethylcyclopentadienyl)", "ωB97M-V": 10.18, "PBE0-D3(BJ)": 10.26, "r²SCAN-D4": 10.46, "B2GP-PLYP-D3(BJ)": 10.78}, {"member": "e⁻ + Rh(C5Me5)(C2H4) → Rh(C2H4)⁺ + C5Me5 + 2 e⁻ (X = C5Me5, pentamethylcyclopentadienyl)", "ωB97M-V": 10.17, "PBE0-D3(BJ)": 10.23, "r²SCAN-D4": 10.44, "B2GP-PLYP-D3(BJ)": 10.87}, {"member": "e⁻ + Rh(acac)(C2H4) → Rh(C2H4)⁺ + acac + 2 e⁻ (X = acac, acetylacetonato)", "ωB97M-V": 10.39, "PBE0-D3(BJ)": 10.46, "r²SCAN-D4": 10.79, "B2GP-PLYP-D3(BJ)": 10.74}, {"member": "e⁻ + Rh(hfac)(C2H4) → Rh(C2H4)⁺ + hfac + 2 e⁻ (X = hfac, hexafluoroacetylacetonato)", "ωB97M-V": 10.72, "PBE0-D3(BJ)": 10.8, "r²SCAN-D4": 11.13, "B2GP-PLYP-D3(BJ)": 11.12}, {"member": "e⁻ + Rh(Me-amd)(C2H4) → Rh(C2H4)⁺ + Me-amd + 2 e⁻ (X = Me-amd, N,N'-dimethylacetamidinato)", "ωB97M-V": 10.07, "PBE0-D3(BJ)": 10.12, "r²SCAN-D4": 10.33, "B2GP-PLYP-D3(BJ)": 10.56}, {"member": "e⁻ + Rh(iPr-amd)(C2H4) → Rh(C2H4)⁺ + iPr-amd + 2 e⁻ (X = iPr-amd, N,N'-diisopropylacetamidinato)", "ωB97M-V": 10.16, "PBE0-D3(BJ)": 10.21, "r²SCAN-D4": 10.41, "B2GP-PLYP-D3(BJ)": 10.65}], "agreement": {"margin": 0.05, "all methods": {"on_each_member's_sign": {"agree": 8, "disagree": 0}, "on_each_pair's_order": {"agree": 14, "disagree": 1, "too_close_to_tell": 13}}, "PBE0-D3(BJ) against ωB97M-V": {"on_each_member's_sign": {"agree": 8, "disagree": 0}, "on_each_pair's_order": {"agree": 18, "disagree": 0, "too_close_to_tell": 10}, "mean_difference": 0.0688, "mean_absolute_difference_as_percent_of_the_mean_size": 0.7, "mean_absolute_difference_in_changes_between_members_as_percent_of_their_mean_size": 7.4}, "r²SCAN-D4 against ωB97M-V": {"on_each_member's_sign": {"agree": 8, "disagree": 0}, "on_each_pair's_order": {"agree": 18, "disagree": 0, "too_close_to_tell": 10}, "mean_difference": 0.305, "mean_absolute_difference_as_percent_of_the_mean_size": 3.0, "mean_absolute_difference_in_changes_between_members_as_percent_of_their_mean_size": 32.3}, "B2GP-PLYP-D3(BJ) against ωB97M-V": {"on_each_member's_sign": {"agree": 8, "disagree": 0}, "on_each_pair's_order": {"agree": 14, "disagree": 1, "too_close_to_tell": 13}, "mean_difference": 0.519, "mean_absolute_difference_as_percent_of_the_mean_size": 5.1, "mean_absolute_difference_in_changes_between_members_as_percent_of_their_mean_size": 64.8}}}, {"quantity": "the threshold at 0 K of dissociative attachment, with the electron on what remains, in eV", "methods_and_checks": ["A threshold is the least energy that an electron has to bring for the parts at rest, with no barrier or resonance calculated, and a negative one means that the step gives out energy. Single points in PySCF, in a triple-zeta basis with diffuse functions (quadruple zeta for CCSD(T)), on ωB97X-D3(BJ) structures, with a shared spin–orbit shift and, unless the value is vertical, zero-point energy. A member may never have been made. Each ion has the lowest form that any start reached. Other isomers weren't searched for, and may lie lower. Thresholds of attachment aren't checked against measurements."], "members": [{"member": "e⁻ + RhCp(C2H4) → Rh(C2H4)⁻ + Cp (X = Cp)", "note": "In ωB97M-V, Rh(C2H4)⁻ is a mixture of spins (⟨S²⟩ is 0.53, against 0.00 for a pure singlet), and no energy is corrected for that.", "ωB97M-V": 2.83, "PBE0-D3(BJ)": 2.68, "r²SCAN-D4": 2.61, "B2GP-PLYP-D3(BJ)": 3.21, "CCSD(T)": 2.98}, {"member": "e⁻ + Rh(MeCp)(C2H4) → Rh(C2H4)⁻ + MeCp (X = MeCp, methylcyclopentadienyl)", "note": "In ωB97M-V, Rh(C2H4)⁻ is a mixture of spins (⟨S²⟩ is 0.53, against 0.00 for a pure singlet), and no energy is corrected for that.", "ωB97M-V": 2.84, "PBE0-D3(BJ)": 2.68, "r²SCAN-D4": 2.61, "B2GP-PLYP-D3(BJ)": 3.26}, {"member": "e⁻ + Rh(EtCp)(C2H4) → Rh(C2H4)⁻ + EtCp (X = EtCp, ethylcyclopentadienyl)", "note": "In ωB97M-V, Rh(C2H4)⁻ is a mixture of spins (⟨S²⟩ is 0.53, against 0.00 for a pure singlet), and no energy is corrected for that.", "ωB97M-V": 2.86, "PBE0-D3(BJ)": 2.7, "r²SCAN-D4": 2.63, "B2GP-PLYP-D3(BJ)": 3.3}, {"member": "e⁻ + Rh(C5Me5)(C2H4) → Rh(C2H4)⁻ + C5Me5 (X = C5Me5, pentamethylcyclopentadienyl)", "note": "In ωB97M-V, Rh(C2H4)⁻ is a mixture of spins (⟨S²⟩ is 0.53, against 0.00 for a pure singlet), and no energy is corrected for that.", "ωB97M-V": 2.84, "PBE0-D3(BJ)": 2.67, "r²SCAN-D4": 2.62, "B2GP-PLYP-D3(BJ)": 3.39}, {"member": "e⁻ + Rh(acac)(C2H4) → Rh(C2H4)⁻ + acac (X = acac, acetylacetonato)", "note": "In ωB97M-V, Rh(C2H4)⁻ is a mixture of spins (⟨S²⟩ is 0.53, against 0.00 for a pure singlet), and no energy is corrected for that.", "ωB97M-V": 3.07, "PBE0-D3(BJ)": 2.9, "r²SCAN-D4": 2.97, "B2GP-PLYP-D3(BJ)": 3.26}, {"member": "e⁻ + Rh(hfac)(C2H4) → Rh(C2H4)⁻ + hfac (X = hfac, hexafluoroacetylacetonato)", "note": "In ωB97M-V, Rh(C2H4)⁻ is a mixture of spins (⟨S²⟩ is 0.53, against 0.00 for a pure singlet), and no energy is corrected for that.", "ωB97M-V": 3.4, "PBE0-D3(BJ)": 3.25, "r²SCAN-D4": 3.3, "B2GP-PLYP-D3(BJ)": 3.64}, {"member": "e⁻ + Rh(Me-amd)(C2H4) → Rh(C2H4)⁻ + Me-amd (X = Me-amd, N,N'-dimethylacetamidinato)", "note": "In ωB97M-V, Rh(C2H4)⁻ is a mixture of spins (⟨S²⟩ is 0.53, against 0.00 for a pure singlet), and no energy is corrected for that.", "ωB97M-V": 2.75, "PBE0-D3(BJ)": 2.56, "r²SCAN-D4": 2.5, "B2GP-PLYP-D3(BJ)": 3.07}, {"member": "e⁻ + Rh(iPr-amd)(C2H4) → Rh(C2H4)⁻ + iPr-amd (X = iPr-amd, N,N'-diisopropylacetamidinato)", "note": "In ωB97M-V, Rh(C2H4)⁻ is a mixture of spins (⟨S²⟩ is 0.53, against 0.00 for a pure singlet), and no energy is corrected for that.", "ωB97M-V": 2.84, "PBE0-D3(BJ)": 2.65, "r²SCAN-D4": 2.58, "B2GP-PLYP-D3(BJ)": 3.17}], "agreement": {"margin": 0.05, "all methods": {"on_each_member's_sign": {"agree": 8, "disagree": 0}, "on_each_pair's_order": {"agree": 14, "disagree": 1, "too_close_to_tell": 13}}, "PBE0-D3(BJ) against ωB97M-V": {"on_each_member's_sign": {"agree": 8, "disagree": 0}, "on_each_pair's_order": {"agree": 18, "disagree": 0, "too_close_to_tell": 10}, "mean_difference": -0.167, "mean_absolute_difference_as_percent_of_the_mean_size": 5.7, "mean_absolute_difference_in_changes_between_members_as_percent_of_their_mean_size": 9.0}, "r²SCAN-D4 against ωB97M-V": {"on_each_member's_sign": {"agree": 8, "disagree": 0}, "on_each_pair's_order": {"agree": 18, "disagree": 0, "too_close_to_tell": 10}, "mean_difference": -0.201, "mean_absolute_difference_as_percent_of_the_mean_size": 6.9, "mean_absolute_difference_in_changes_between_members_as_percent_of_their_mean_size": 32.9}, "B2GP-PLYP-D3(BJ) against ωB97M-V": {"on_each_member's_sign": {"agree": 8, "disagree": 0}, "on_each_pair's_order": {"agree": 14, "disagree": 1, "too_close_to_tell": 13}, "mean_difference": 0.359, "mean_absolute_difference_as_percent_of_the_mean_size": 12.2, "mean_absolute_difference_in_changes_between_members_as_percent_of_their_mean_size": 66.6}}}]}